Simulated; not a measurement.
{"film": "amorphous InGaZnO₄", "defect": "an oxygen vacancy", "method": "Plane-wave PAW DFT in VASP 6.6.1, with the potentials In_d, Ga_d_GW, Zn, O and H, at 450 eV, in a periodic amorphous cell of about 72 metal atoms, made self-consistent at the one k-point (¼, ¼, ¼). Each run begins with a rough one in PBEsol, which in a charged cell gives a BRMIX warning, as it starts from neutral atoms. Every run is a single point at a structure that r²SCAN relaxed in our DFT code, in a cell that a learned potential had quenched. A defect's structure is a minimum from a search about one site. It needn't be the lowest there, nor its charge the stable one. The cell has one defect for about 100 O, and a uniform background cancels any charge. Its O are matched to the perfect film's by the least movement, which also names any vacant site, and a distance from the defect is from the nearest of that site and its H. The O K edge is the absorption of X-rays by one O's 1s electron, in the dipole approximation, as the mean of three polarisations. The cell is made self-consistent, without spin, with a whole 1s electron or half of one taken from that O and from the cell, in the meta-GGA r²SCAN or LAK. With that density held, the empty levels are found at four special k-points. A line's energy is its level, plus the cost in total energy of the whole hole in the same functional, plus one constant for each method, which puts crystalline ZnO's highest peak at 537.6 eV, the median of seven published spectra, which span 1.1 eV. Lines are Gaussians, 1 eV wide at half height, and there are no vibrations or excitations of a second electron. Everything is for 528 to 548 eV. The edge is where the cross-section first reaches 0.25 Mb, the mean energy is weighted by it, and a peak is a maximum that stands out by 3% of the highest. An initial-state shift is the depth of r²SCAN's 1s level with no hole, less the mean in the perfect cell. For that, the levels of the half of the atoms that lie furthest from the defect are aligned with the perfect cell's. The O is the hydroxyl's, or at a vacancy the one within 4 Å whose level the vacancy changes most, up or down. It's compared with the O at the same site of the perfect film. A film's spectrum would be the mean over all its O. In, Ga and Zn count as bonded to O within 2.65, 2.35 and 2.5 Å, and to H within 2.45, 2.2 and 2.25, and H to O within 1.3.", "film's_making": "The film is modelled by 8 cubic, periodic and stoichiometric cells of 168 atoms, with no surface and no hydrogen of their own. A learned potential cooled each from a melt, at 10 K/ps from 1,900 to 700 K, at no pressure. r²SCAN relaxed the cells to zero pressure, though a cube keeps a shear stress of about 1 GPa, and aged them: it put a vacancy (neutral, and +2) or a proton at each O, or a hydride beside each metal atom, relaxed, undid that and relaxed again, and kept any form that was over 0.04 eV lower with no O–O or metal–metal bond. A wider search can still find lower ones. A sputtered or ALD film isn't made so, and its structure may differ.", "known_errors": "At three sites in r²SCAN with a whole hole, a 3×3×3 mesh in place of the four k-points changed the cross-section by 1% on average, and moved the edge and peaks by at most 0.1 eV, though a faint peak can come or go. No larger cell was tried, and no second code has repeated a spectrum.", "lab_check": "Six measured peaks of crystalline β-Ga₂O₃, In₂O₃ and Mg(OH)₂ were compared with our nearest ones. On the scale that we had fixed beforehand, from the highest peaks of ZnO and MgO, r²SCAN's with a whole hole were 1.0 eV off on average, or 30% of the peaks' spacing, which misses our bar of 15%. That matched different peaks of MgO, so after seeing the spectra we set the scale here on ZnO alone. On it the miss is 0.5 eV (15%) with a whole hole in either functional, which is no fresh test. Half a hole does as well on the oxides, but gives no separate first peak in the hydroxide. The heights weren't checked, and we found no measured spectrum of a film like these or of a defect.", "series": "O K edges: oxygen vacancies in amorphous InGaZnO₄", "cell": {"name": "cell 8, site 114", "atoms_with_no_defect": "In24 Ga24 Zn24 O96", "side_Å": 12.92, "film's_density_g/cm³": 5.84}, "charge": "0", "metals_about_the_vacant_site_in_the_perfect_film": "Ga2Zn", "atoms_within_4_Å_of_the_defect_or_described_below,_by_their_numbers_in_this_cell,_xyz_in_Å": "the vacant site: 0.00 0.00 0.00; Ga 34: -1.10 0.75 0.81; Ga 39: 1.42 0.60 0.21; Zn 55: -0.84 0.40 -1.76; O 147: -2.01 1.71 -0.64; O 162: 2.68 -0.59 -0.52; O 81: 1.63 2.37 -0.41; O 142: -2.63 -0.13 1.29; O 145: -0.83 1.81 2.25; O 78: -2.14 -0.94 -1.91; O 137: 2.18 1.18 1.85; O 161: 0.60 -3.03 0.59; O 151: -0.33 1.81 -2.87; O 116: 1.05 -1.39 3.28; Zn 49: 0.93 1.89 3.17; O 135: 0.27 -1.86 -3.32; In 20: -3.76 -0.75 -0.34; Ga 32: -1.40 -2.42 -2.73; Ga 46: 0.58 -2.99 2.46; In 2: 2.90 -2.69 0.20", "O": "atom 78", "is": "the most changed O within 4 Å", "neighbours_(and_how_many_O_each_metal_has)": "Ga at 1.85 Å (4 O), Zn at 1.87 Å (3 O), In at 2.27 Å (6 O), In at 2.39 Å (6 O)", "from_the_defect_Å": 3.02, "in_the_perfect_film": "Ga at 1.85 Å (4 O), Zn at 1.90 Å (4 O), In at 2.26 Å (6 O), In at 2.32 Å (6 O)", "moved_from_there_Å": 0.08, "initial-state_shift_in_r²SCAN_eV": 0.43, "of_which_the_change_from_the_perfect_film_eV": 0.19, "absorption_in_the_perfect_film": {"cross-section_in_Mb_at_every_0.5_eV_from_528_eV": {"r²SCAN, whole hole": "0.00 0.00 0.00 0.00 0.00 0.00 0.01 0.04 0.10 0.24 0.50 0.81 1.03 1.01 0.89 0.80 0.78 0.81 0.87 0.99 1.07 0.93 0.70 0.62 0.64 0.64 0.56 0.40 0.30 0.31 0.35 0.35 0.35 0.37 0.37 0.35 0.33 0.33 0.31 0.29 0.29", "r²SCAN, half a hole": "0.00 0.00 0.00 0.00 0.00 0.01 0.03 0.07 0.13 0.24 0.44 0.69 0.91 0.96 0.84 0.77 0.86 0.90 0.98 1.17 1.28 1.08 0.91 0.91 0.93 0.90 0.73 0.52 0.43 0.44 0.45 0.43 0.45 0.46 0.44 0.42 0.41 0.38 0.35 0.33 0.34", "LAK, whole hole": "0.00 0.00 0.00 0.00 0.00 0.00 0.01 0.05 0.12 0.27 0.52 0.80 0.98 0.95 0.87 0.79 0.77 0.81 0.85 0.94 1.02 0.89 0.68 0.60 0.61 0.60 0.53 0.39 0.30 0.31 0.35 0.35 0.35 0.36 0.36 0.34 0.32 0.32 0.30 0.29 0.29"}, "peaks_in_eV_(and_Mb)": {"r²SCAN, whole hole": "534.2 (1.05), 538.0 (1.07), 540.2 (0.65), 544.7 (0.38)", "r²SCAN, half a hole": "534.3 (0.97), 537.9 (1.28)", "LAK, whole hole": "534.1 (0.99), 538.0 (1.02), 544.7 (0.36)"}, "edge_eV": {"r²SCAN, whole hole": 532.52, "r²SCAN, half a hole": 532.52, "LAK, whole hole": 532.44}, "mean_energy_eV": {"r²SCAN, whole hole": 538.63, "r²SCAN, half a hole": 539.01, "LAK, whole hole": 538.6}}, "absorption_with_the_defect": {"cross-section_in_Mb_at_every_0.5_eV_from_528_eV": {"r²SCAN, whole hole": "0.00 0.00 0.00 0.00 0.00 0.00 0.01 0.08 0.26 0.44 0.51 0.58 0.77 0.89 0.88 0.92 0.95 0.91 0.84 0.84 0.86 0.84 0.71 0.65 0.69 0.69 0.59 0.44 0.32 0.29 0.30 0.31 0.32 0.36 0.35 0.33 0.34 0.37 0.38 0.35 0.32", "r²SCAN, half a hole": "0.00 0.00 0.00 0.00 0.00 0.01 0.04 0.13 0.33 0.48 0.46 0.55 0.72 0.79 0.80 0.86 0.97 1.02 1.03 1.06 1.07 0.96 0.86 0.90 0.98 0.95 0.77 0.55 0.43 0.40 0.38 0.38 0.42 0.43 0.40 0.39 0.42 0.44 0.43 0.39 0.36", "LAK, whole hole": "0.00 0.00 0.00 0.00 0.00 0.00 0.02 0.12 0.30 0.43 0.47 0.55 0.76 0.88 0.89 0.94 0.93 0.86 0.79 0.78 0.82 0.82 0.70 0.64 0.66 0.65 0.56 0.42 0.32 0.29 0.30 0.30 0.32 0.34 0.34 0.32 0.34 0.37 0.37 0.35 0.31"}, "peaks_in_eV_(and_Mb)": {"r²SCAN, whole hole": "535.9 (0.95), 538.1 (0.87), 540.2 (0.70), 544.7 (0.36), 546.8 (0.38)", "r²SCAN, half a hole": "537.8 (1.08), 540.1 (0.98), 544.4 (0.43), 546.5 (0.44)", "LAK, whole hole": "535.7 (0.95), 538.2 (0.84), 546.8 (0.38)"}, "edge_eV": {"r²SCAN, whole hole": 531.98, "r²SCAN, half a hole": 531.82, "LAK, whole hole": 531.86}, "mean_energy_eV": {"r²SCAN, whole hole": 538.67, "r²SCAN, half a hole": 538.97, "LAK, whole hole": 538.64}}, "change_from_the_perfect_film_eV": {"edge": {"r²SCAN, whole hole": -0.53, "r²SCAN, half a hole": -0.7, "LAK, whole hole": -0.58}, "mean energy": {"r²SCAN, whole hole": 0.04, "r²SCAN, half a hole": -0.04, "LAK, whole hole": 0.04}}, "run_times": ["r²SCAN ground state, with core levels and field gradients, in VASP, 2 runs (167 to 168 atoms): 492 to 786 s each on 16 vCPUs (AMD EPYC, Intel Xeon).", "r²SCAN single point with a core hole, and its absorption at that density, in VASP, 2 runs (167 to 168 atoms): 1,619 to 3,451 s each on 16 vCPUs (Intel Xeon).", "r²SCAN single point with half a core hole, and its absorption at that density, in VASP, 2 runs (167 to 168 atoms): 2,057 to 3,126 s each on 16 vCPUs (AMD EPYC).", "LAK single point with a core hole, and its absorption at that density, in VASP, 2 runs (167 to 168 atoms): 2,502 to 2,798 s each on 16 vCPUs (AMD EPYC).", "LAK ground state, with core levels and field gradients, in VASP, 2 runs (167 to 168 atoms): 1,145 to 1,650 s each on 16 vCPUs (AMD EPYC, Intel Xeon)."]}